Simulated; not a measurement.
{"material": "amorphous SiO₂/largely crystalline HfO₂ with an oxide layer of 75% Y and 25% La", "family": "dipole layers between amorphous silica and largely crystalline hafnia", "design": {"dopant": "Y", "codopant": "La", "share": 25}, "added_cations_1e14_per_cm2": {"La": 1.81, "Y": 5.44}, "method": "Learned potentials made this structure. NEP89 quenched the two films, and PET-MAD relaxed them, and then, with every mass set to 25 u, melted the middle of the stack at 5000 K, held it at 3200 K for 4.5 ps, cooled it to 1400 K in 9 ps and then to 100 K, and relaxed it. r²SCAN at 500 eV (PAW, Γ point, dipole correction) then relaxed it for up to 12 steps, towards 0.12 eV/Å. Atoms tagged 0 stayed where the potentials put them, and those tagged 2 moved as one body. The undoped stacks' and crystalline oxides' values were calculated beforehand in the DFT code, with the same PAW files. A threshold shift is the vacuum step of a blank, which is the same stack with a layer of HfO₂, less this stack's.", "check_against_measurements": "This method missed its check: for six elements, differences between mean shifts were 0.32 V off, where 0.25 was allowed and predicting no change gives 0.44. That supports a large change's direction, and not its size. The other quantities are unchecked. Measured with Y alone, in other stacks: −0.14 V for 0.1 nm of its oxide, and −0.22 V for 0.7 nm (Zheng et al., IEEE Transactions on Electron Devices, 2022).", "limits": "There is no silicon channel, gate metal or fixed charge, and the layer was put at the interface by hand. The potentials have no explicit long-range electrostatics. PET-MAD's energies favour large dipoles more than r²SCAN's do, so it probably exaggerates differences between layers. The slab's free faces can set its gap. The melt's height is fixed by an assumed volume for each oxide, which the added thickness mostly repeats.", "note": "This is one small glass. Its step scatters from glass to glass by 0.6 to 1.2 V, depending on the layer, so only the mean of many is a prediction. A state's shares are as the DFT code divides it among the atoms, and another division would give other shares.", "zero_of_the_shifts": "The blank only adds HfO₂ to HfO₂, which should shift nothing, yet its vacuum step lies 0.26 ± 0.05 V from that of the stack with no layer, for an unknown cause. So the zero of these shifts is unsure by about that much, and those from the blank were mostly more negative than the measured ones.", "threshold_shift_of_all_cells_V": {"mean": -0.357, "standard_error": 0.072, "cells": 128, "mean_from_the_stack_with_no_layer": -0.092}, "r2SCAN": {"vacuum_step_hafnia_less_silica_eV": -1.338, "slab_gap_eV": 3.872, "highest_filled_state_shares": {"Si": 0.01, "O": 0.94, "Hf": 0.02, "Y": 0.02, "La": 0.0}, "lowest_empty_state_shares": {"Si": 0.0, "O": 0.45, "Hf": 0.54, "Y": 0.01, "La": 0.0}, "threshold_shift_V": -0.637, "largest_force_left_eV_per_angstrom": 0.093, "dopants": {"La": {"effective_coordination_number": 5.5, "oxygen_bond_angstrom": 2.418, "share_of_its_oxygens_on_Si": 0.5, "share_of_its_oxygens_on_Hf": 0.5}, "Y": {"effective_coordination_number": 5.16, "oxygen_bond_angstrom": 2.262, "share_of_its_oxygens_on_Si": 0.44, "share_of_its_oxygens_on_Hf": 0.56}}, "Si_O_Si_bridges": 43, "oxygens_on_one_Si": 11, "O_O_bonds": 0}, "structure_from_the_learned_potentials": {"cell_angstrom": [10.5, 10.5, 29.0], "elements": "Si Si O O O Si O Si Si O O Si O O Si O O O O O O Si O O Si Si Si Si O O O Si O O O O Si O Si O O O O O Si O O O Si O O Si O Si O O Si O O O Si O Si O O O O O Si O Si O O O O Hf O Hf O Hf O O Hf O Hf Hf O O Hf O O O Hf O Hf O Hf O O O Hf O Hf O Hf Hf O Hf O O O O O O O O O O O O Hf O O O O Hf Hf O O Hf O O O Hf Hf Hf O Hf O O Hf O O O Y Y O O O La O O O Y O O O La Y O O O Y Y", "tags": "01101100010001111011011010111101100111011111110010010011101000001100010021211111222212222112121221111122111221211121212122121212122221222111221111111111111111111111", "positions_angstrom": [[5.265, 9.789, 6.138], [7.575, 5.747, 9.2], [2.8, 5.846, 14.455], [4.364, 3.748, 6.543], [8.649, 5.228, 10.3], [4.16, 4.883, 14.01], [2.082, 4.79, 7.193], [4.171, 7.804, 8.151], [0.012, 1.104, 6.865], [4.392, 9.972, 11.458], [4.382, 6.175, 7.87], [0.307, 8.926, 5.873], [2.952, 1.602, 7.348], [1.006, 2.394, 12.983], [9.213, 9.132, 11.158], [8.914, 2.511, 12.211], [7.4, 6.483, 12.92], [5.263, 8.869, 7.515], [0.278, 4.205, 11.369], [9.044, 0.245, 10.9], [6.665, 4.502, 8.663], [4.089, 8.378, 11.308], [1.809, 2.937, 9.071], [0.81, 10.486, 5.976], [8.035, 1.43, 11.337], [8.231, 9.89, 6.11], [1.511, 1.086, 13.808], [6.876, 7.351, 11.66], [2.902, 7.938, 12.29], [2.246, 0.187, 12.665], [0.596, 0.721, 8.363], [6.757, 6.307, 14.438], [9.72, 4.195, 13.83], [3.448, 6.298, 5.502], [4.139, 8.991, 5.212], [7.689, 8.745, 11.69], [3.262, 0.618, 11.473], [7.468, 2.22, 10.018], [2.056, 1.378, 8.681], [2.48, 1.581, 15.008], [9.305, 8.393, 9.694], [0.275, 0.424, 14.588], [6.71, 6.748, 10.163], [3.509, 4.523, 12.499], [10.259, 5.136, 10.112], [3.947, 1.993, 11.892], [1.498, 8.148, 5.082], [10.365, 4.466, 8.67], [10.256, 3.325, 12.624], [6.758, 9.815, 5.451], [2.825, 8.132, 7.293], [6.267, 3.172, 9.494], [8.307, 6.558, 7.962], [2.994, 7.885, 5.685], [3.99, 7.997, 9.743], [2.668, 0.629, 9.966], [4.643, 3.418, 12.056], [8.932, 0.849, 6.502], [10.256, 8.723, 12.316], [9.318, 9.075, 5.184], [3.603, 5.219, 6.763], [0.397, 2.699, 6.754], [4.455, 2.186, 7.149], [5.073, 0.924, 6.312], [5.436, 3.783, 10.729], [0.604, 6.45, 10.297], [5.297, 2.321, 8.548], [10.45, 8.149, 7.292], [1.056, 3.74, 7.863], [5.385, 7.796, 12.084], [9.045, 8.014, 8.121], [8.076, 9.159, 7.543], [2.01, 5.729, 23.858], [6.365, 1.416, 15.177], [9.005, 5.729, 23.855], [9.387, 8.456, 18.348], [5.501, 9.86, 20.264], [3.685, 0.091, 19.685], [0.859, 7.279, 18.695], [7.279, 0.142, 19.71], [8.998, 2.92, 23.914], [2.004, 0.478, 23.864], [0.256, 1.77, 23.492], [0.26, 0.517, 21.909], [0.16, 5.652, 19.681], [9.012, 9.608, 22.395], [9.01, 0.48, 23.866], [0.256, 3.243, 22.106], [3.757, 7.019, 23.49], [1.63, 8.751, 15.651], [3.553, 8.161, 19.151], [5.507, 8.169, 23.918], [7.24, 5.605, 19.727], [5.503, 0.478, 23.851], [10.141, 8.858, 14.708], [7.265, 0.511, 21.908], [2.008, 4.356, 22.387], [8.977, 4.381, 20.257], [0.407, 9.838, 18.119], [2.238, 1.712, 19.901], [2.834, 5.064, 16.471], [7.464, 9.312, 18.173], [9.003, 4.354, 22.389], [7.243, 5.765, 21.908], [2.119, 8.568, 17.647], [3.394, 3.277, 19.308], [1.087, 4.42, 15.888], [5.5, 4.358, 22.391], [2.01, 2.921, 23.915], [3.644, 5.199, 18.39], [2.007, 8.171, 23.916], [8.402, 9.632, 14.63], [1.917, 9.743, 20.312], [7.554, 1.837, 18.928], [7.262, 8.489, 22.106], [3.3, 10.256, 17.72], [5.502, 5.727, 23.869], [9.145, 9.954, 20.182], [3.745, 0.509, 21.903], [10.354, 6.905, 14.263], [5.508, 9.6, 22.387], [5.5, 2.919, 23.915], [1.955, 4.635, 20.257], [3.758, 8.485, 22.098], [10.42, 2.031, 18.491], [3.752, 1.769, 23.484], [4.122, 6.412, 19.846], [3.754, 3.233, 22.09], [4.673, 1.763, 18.968], [7.256, 7.018, 23.492], [0.26, 8.489, 22.096], [0.262, 5.766, 21.903], [7.25, 3.239, 22.096], [0.488, 0.608, 19.764], [0.26, 7.022, 23.486], [2.009, 9.607, 22.389], [3.762, 5.762, 21.906], [8.744, 3.265, 18.205], [3.493, 7.184, 16.683], [2.69, 3.062, 17.462], [7.253, 1.772, 23.486], [9.012, 8.169, 23.918], [7.383, 4.715, 18.031], [4.166, 4.02, 15.428], [0.746, 2.333, 16.409], [6.543, 10.067, 13.962], [9.535, 7.822, 16.531], [9.045, 2.982, 16.239], [5.151, 6.178, 14.157], [1.133, 6.417, 12.494], [5.385, 4.622, 20.289], [7.47, 5.027, 15.072], [10.196, 4.808, 17.996], [3.409, 8.042, 14.6], [4.851, 9.496, 15.394], [6.771, 7.529, 15.478], [5.903, 7.005, 19.155], [4.417, 1.48, 16.312], [5.668, 8.222, 17.178], [5.548, 3.695, 13.378], [8.877, 6.924, 19.574], [6.911, 1.115, 12.424], [7.591, 2.954, 14.298], [9.639, 5.461, 15.763]]}, "structure_after_r2SCAN": {"cell_angstrom": [10.5, 10.5, 29.0], "elements": "Si Si O O O Si O Si Si O O Si O O Si O O O O O O Si O O Si Si Si Si O O O Si O O O O Si O Si O O O O O Si O O O Si O O Si O Si O O Si O O O Si O Si O O O O O Si O Si O O O O Hf O Hf O Hf O O Hf O Hf Hf O O Hf O O O Hf O Hf O Hf O O O Hf O Hf O Hf Hf O Hf O O O O O O O O O O O O Hf O O O O Hf Hf O O Hf O O O Hf Hf Hf O Hf O O Hf O O O Y Y O O O La O O O Y O O O La Y O O O Y Y", "tags": "01101100010001111011011010111101100111011111110010010011101000001100010021211111222212222112121221111122111221211121212122121212122221222111221111111111111111111111", "positions_angstrom": [[5.265, 9.789, 6.138], [7.55, 5.761, 9.186], [2.734, 5.845, 14.389], [4.364, 3.748, 6.543], [8.615, 5.25, 10.292], [4.099, 4.872, 13.965], [2.082, 4.79, 7.193], [4.171, 7.804, 8.151], [0.012, 1.104, 6.865], [4.347, 9.954, 11.479], [4.382, 6.175, 7.87], [0.307, 8.926, 5.873], [2.952, 1.602, 7.348], [0.949, 2.352, 12.831], [9.139, 9.172, 11.122], [8.833, 2.505, 12.221], [7.351, 6.513, 12.854], [5.263, 8.869, 7.515], [0.228, 4.164, 11.286], [8.974, 0.276, 10.846], [6.665, 4.502, 8.663], [4.023, 8.365, 11.293], [1.815, 2.937, 9.068], [0.81, 10.486, 5.976], [7.964, 1.441, 11.318], [8.231, 9.89, 6.11], [1.423, 1.103, 13.75], [6.813, 7.38, 11.602], [2.818, 7.916, 12.238], [2.214, 0.156, 12.681], [0.596, 0.721, 8.363], [6.664, 6.328, 14.353], [9.75, 4.236, 13.742], [3.448, 6.298, 5.502], [4.139, 8.991, 5.212], [7.61, 8.777, 11.613], [3.214, 0.597, 11.474], [7.445, 2.262, 10.009], [2.056, 1.378, 8.681], [2.353, 1.665, 14.941], [9.294, 8.402, 9.687], [0.159, 0.479, 14.509], [6.66, 6.77, 10.106], [3.413, 4.511, 12.454], [10.22, 5.157, 10.086], [3.891, 1.979, 11.871], [1.498, 8.148, 5.082], [10.365, 4.466, 8.67], [10.2, 3.308, 12.549], [6.758, 9.815, 5.451], [2.825, 8.132, 7.293], [6.238, 3.193, 9.493], [8.307, 6.558, 7.962], [2.994, 7.885, 5.685], [3.95, 8.012, 9.726], [2.64, 0.606, 9.965], [4.555, 3.419, 12.014], [8.932, 0.849, 6.502], [10.154, 8.816, 12.318], [9.318, 9.075, 5.184], [3.603, 5.219, 6.763], [0.397, 2.699, 6.754], [4.455, 2.186, 7.149], [5.073, 0.924, 6.312], [5.365, 3.8, 10.701], [0.559, 6.464, 10.296], [5.297, 2.321, 8.548], [10.45, 8.149, 7.292], [1.056, 3.74, 7.863], [5.321, 7.782, 12.046], [9.045, 8.014, 8.121], [8.076, 9.159, 7.543], [1.701, 5.741, 23.699], [6.232, 1.441, 15.118], [8.696, 5.741, 23.696], [9.127, 8.466, 18.18], [5.22, 9.864, 20.114], [3.404, 0.126, 19.538], [0.621, 7.296, 18.584], [7.004, 0.134, 19.558], [8.69, 2.931, 23.755], [1.695, 0.49, 23.705], [-0.052, 1.782, 23.333], [-0.048, 0.529, 21.75], [-0.125, 5.666, 19.517], [8.703, 9.62, 22.236], [8.701, 0.492, 23.707], [-0.053, 3.255, 21.947], [3.449, 7.031, 23.332], [1.464, 8.802, 15.524], [3.342, 8.266, 18.982], [5.198, 8.18, 23.759], [6.962, 5.565, 19.559], [5.194, 0.49, 23.692], [10.02, 8.913, 14.523], [6.956, 0.523, 21.749], [1.699, 4.368, 22.228], [8.684, 4.373, 20.1], [0.13, 9.865, 17.976], [1.975, 1.735, 19.77], [2.7, 5.101, 16.394], [7.213, 9.32, 18.013], [8.694, 4.366, 22.23], [6.934, 5.777, 21.749], [1.856, 8.626, 17.523], [3.153, 3.323, 19.251], [0.954, 4.486, 15.845], [5.192, 4.37, 22.232], [1.701, 2.933, 23.756], [3.303, 5.306, 18.358], [1.699, 8.183, 23.757], [8.277, 9.68, 14.526], [1.624, 9.753, 20.155], [7.32, 1.804, 18.748], [6.953, 8.501, 21.947], [2.94, 10.37, 17.586], [5.194, 5.738, 23.71], [8.862, 9.962, 20.037], [3.436, 0.521, 21.744], [10.322, 6.938, 14.166], [5.199, 9.612, 22.228], [5.191, 2.931, 23.756], [1.604, 4.578, 20.124], [3.45, 8.497, 21.939], [10.192, 2.078, 18.366], [3.444, 1.781, 23.325], [3.876, 6.527, 19.737], [3.446, 3.245, 21.931], [4.439, 1.787, 18.881], [6.948, 7.03, 23.333], [-0.048, 8.501, 21.937], [-0.047, 5.778, 21.744], [6.941, 3.251, 21.937], [0.209, 0.628, 19.62], [-0.049, 7.034, 23.327], [1.7, 9.619, 22.23], [3.453, 5.774, 21.748], [8.494, 3.252, 18.032], [3.313, 7.229, 16.578], [2.546, 3.117, 17.374], [6.944, 1.784, 23.328], [8.704, 8.181, 23.759], [7.038, 4.62, 17.896], [4.083, 4.044, 15.402], [0.599, 2.38, 16.329], [6.394, 10.097, 13.927], [9.378, 7.837, 16.385], [8.887, 2.96, 16.091], [5.068, 6.181, 14.065], [1.118, 6.282, 12.489], [5.072, 4.631, 20.142], [7.39, 5.044, 14.967], [9.886, 4.837, 17.839], [3.258, 8.094, 14.525], [4.693, 9.532, 15.349], [6.654, 7.554, 15.387], [5.658, 7.012, 19.018], [4.279, 1.549, 16.279], [5.465, 8.219, 17.056], [5.442, 3.707, 13.342], [8.584, 6.908, 19.37], [6.815, 1.126, 12.374], [7.501, 2.935, 14.244], [9.525, 5.532, 15.631]]}, "run_times": ["melt and quench of 2 cells with the learned potential PET-MAD, 64 runs (164 atoms): 2,254 to 5,238 s each on 4 vCPUs (AMD EPYC, Intel Xeon).", "r²SCAN relaxation, 128 runs (164 atoms): 128 to 759 s each on 16 vCPUs (AMD EPYC, Intel Xeon).", "HSE06 single point, 4 runs (164 atoms): 476 to 512 s each on 16 vCPUs (AMD EPYC)."]}